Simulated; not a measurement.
{"formula": "CaMnRh", "space_group": "P4/nmm", "property": "Bader charges", "method": {"name": "r²SCAN, with Bader's analysis of the density", "program": "our DFT code", "known_error": "In our tests on over 100 crystals, our DFT code's and VASP's mean charges of an element differed by 0.01 e in the median, and by about 0.3 e at most, in perchlorates, where our DFT code's match a calculation with all the electrons."}, "notes": ["A Bader charge is not an oxidation state: in a salt it's usually smaller, and in an alloy it also counts how the atoms share the space.", "Our own script averages the atoms' charges, and gives any maximum of the density on a bond between two like atoms of a non-metal or metalloid to those atoms.", "Electrons between the atoms, as in an electride, count as an atom's unless the density has a maximum there.", "The remaining notes are on the crystal's structure and ground state.", "r²SCAN can give a metal moments that are too large, or that the real one lacks, and can choose the wrong order.", "r²SCAN's large moments on Mn made several metals' volumes over 5% too large in our tests."], "caution": "The crystal's structure or ground state is in some doubt; see the notes after the results.", "structure": {"origin_choice": 2, "cell": {"a": 4.119, "c": 7.255}, "sites": [["Ca", "2c", 0.25, 0.25, 0.3436], ["Mn", "2a", 0.75, 0.25, 0], ["Rh", "2c", 0.25, 0.25, 0.7878]], "relaxed_in": "r²SCAN", "starting_structure": "a calculated one from the Alexandria database"}, "values": {"mean_charges_e": {"Ca": 1.31, "Mn": 0.52, "Rh": -1.83}, "mean_basin_volumes_Å3": {"Ca": 15.0, "Mn": 14.2, "Rh": 32.3}}, "ground_state": {"method": "r²SCAN", "program": "our DFT code", "energy_above_hull_meV_per_atom": 19, "magnetic_order": "antiferromagnetic"}, "notes_on_the_results": {"notes": ["The remaining notes are on the crystal's structure and ground state.", "In its magnetic order, a distortion shifts atoms by up to 0.01 Å, which is averaged out in the structure that is given."]}, "run_times": {"this_property": ["Our DFT code, r²SCAN single point with Bader charges (24 atoms, 180 k-points, spin-polarised): 59 s on 16 vCPUs (AMD EPYC)."]}}